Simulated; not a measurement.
{"fragment": "SiH2I2", "formula": "SiH2I2", "covered_by": "Br*, 12 in the cell, or 8.8 a nm²", "face": "C54-TiSi₂(111)", "about": "Part of a network of reactions for the thermal atomic layer deposition of TiSi2 on itself. The slab was cut from the crystal at rev-vdW-DF2's lattice (a = 4.805, b = 8.267, c = 8.541 Å), and is 6.9 Å thick, with its lowest 42% of atoms held and Si outermost. In rev-vdW-DF2 it had the lowest surface energy of 26 endings of 9 low-index faces that aren't polar, each in its smallest cell, at chemical potentials midway between those of the film's equilibria with its two neighbouring solids. In rev-vdW-DF2's tests of this slab with Cl, CO and an adatom, a finer k-mesh than the energies' moved an energy of adsorption by up to 0.01 eV (1.1%), a wider cell (where the site was the same) by 0.006 eV (0.5%), and more held layers by 0.04 eV (3.5%), where the percentages are of those energies' mean size. The film is taken to be this form of the crystal, though it may grow in another, or be amorphous.", "method": "Plane-wave PAW DFT in our DFT code. rev-vdW-DF2 made the structures and vibrations, from starts that learned potentials proposed, and r²SCAN+rVV10, optB88-vdW and RPBE are single points on those structures. optB88-vdW is close kin to rev-vdW-DF2, so their agreement shows little. RPBE has no dispersion, so it binds large fragments too weakly, to the slab and to each other. A star marks what is adsorbed. Energies are electronic, with no zero-point energy unless they say so. PET-MAD ran with D3 dispersion. The slab is Ti24Si48, with its lowest 30 atoms held, in a cell of 1.36 nm² by 27.5 Å, with a dipole correction. Its k-mesh is 2×2 shifted for structures and 3×3 for energies, which are extrapolated from a Gaussian smearing of 0.2 eV. Each energy had a search for lower electronic states. rev-vdW-DF2's also tested for a magnet, and the other methods have spin only where it found one. In a bond or a structure the slab's atoms are marked (s) and the layer's (l), and z is from the slab's highest atom under the layer alone. Atoms count as bonded within 1.22 times the sum of their covalent radii plus 0.1 Å, and hollows of different stacking aren't told apart. Wavenumbers are with the slab held still, so by the reduced mass the stretch of a bond to one of its atoms is too low, by up to about half where that atom is much the lighter. The layer is held still too, so the stretch of a heavy atom's bond to one of its light atoms can be several times too low. The layer's copies are spectators, and whatever the equation names is added to them. Every structure has that same count, which stay whole on the slab but are arranged anew, and its energy is taken against the layer alone, as its own search arranged it, which needn't be the lowest way. What is added can squeeze the spectators into the rest of a small cell, which can cost more than on a wide face at this coverage. Only a metal atom that is added, bare or in a complex, may bond to spectators, and not if one of its ligands is their like. Any other bond to one counts as another species, and so as another step. Whether such a layer would form, or last at a process's temperature, isn't tested here.", "the_layer_alone_in_rev-vdW-DF2": {"copies_by_their_bonds": {"Br to 1 Si and 1 Ti": 5, "Br to 1 Si": 4, "Br to 1 Si and 2 Ti": 2, "Br to 2 Si and 1 Ti": 1}, "it_rebuilds_the_face": "It moves atoms of the slab by up to about 1.8 Å."}, "known_errors": ["Against 9 binding energies of H, O and small molecules on Ru, Rh and Ir, derived from measurements, the mean absolute error was 0.33 eV (29% of the mean size) in rev-vdW-DF2, 0.49 (43%) in r²SCAN+rVV10, 0.33 (29%) in optB88-vdW and 0.29 (25%) in RPBE. In rev-vdW-DF2, all of them were too strong. RPBE's error is mostly that of NH₃ and two alkanes, which it binds too weakly or not at all. In rev-vdW-DF2, 7 differences between them of over 0.2 eV (0.61 on average) were 25% off, and 100% had the right sign. So rev-vdW-DF2 missed our pass mark (0.2 eV and 25%, with differences under 50% off and 85% right in sign). Trends between faces are barely tested. No measured case had a halogen, a precursor or a large ligand, or was on Mo or a compound.", "That check is of clean faces. Among spectators only two values were checked, water's binding among O on Ru and CO's barrier to burning among O on Rh (with 0.44 of a layer, against the measured 0.5), and the mean absolute error was 0.18 eV (20% of the mean size) in rev-vdW-DF2, 0.33 (37%) in r²SCAN+rVV10, 0.18 (21%) in optB88-vdW and 0.27 (30%) in RPBE. These are too few for a pass.", "A lower arrangement may exist. A fragment that is no step's reactant has seldom had such a start.", "Of 161 random states and tops on covered faces, a search twice as long from another seed found one lower by over 0.1 eV for 29 (18%), by 1.12 eV at most, and only a higher one for 25. It found one for 1 of the 2 that had none.", "In 14 random cases with no spin in the narrower cells, VASP's r²SCAN+rVV10 gave the saddles' heights over their two ends within 0.008 eV of this program's on average (1.0% of their mean size), and 0.04 eV at worst."], "search": "The learned potential PET-MAD relaxed 112 starts, and then 64 changes to the lowest. The starts brought the free molecule down onto the layer or into a hole in it, or took its poses from the clean face, so a lower form may lie behind a barrier. Some were set aside, as one of the slab's atoms left its site (15 starts); it broke up (2 starts); two spectators came within bonding distance (2 starts). Another learned potential relaxed the lowest again. DFT relaxed 4 of the proposed structures.", "reaction": "SiH2I2(g) → SiH2I2*", "its_energy_eV": {"covered": {"rev-vdW-DF2": -0.42, "r²SCAN+rVV10": -0.43, "optB88-vdW": -0.56, "RPBE": 0.21, "range": "0.77 eV, 190% of their mean size (0.14 eV without RPBE)", "signs": "differ, but only by RPBE's"}, "clean": {"rev-vdW-DF2": -0.52, "r²SCAN+rVV10": -0.5, "optB88-vdW": -0.58, "RPBE": 0.34}}, "rise_from_the_clean_face_eV": {"rev-vdW-DF2": 0.1, "r²SCAN+rVV10": 0.07, "optB88-vdW": 0.02, "RPBE": -0.13, "range": "0.23 eV, of values near zero (0.08 eV without RPBE)", "signs": "differ, but only by RPBE's"}, "in_rev-vdW-DF2": {"bonded": "it lies clear of the slab", "bonded_on_the_clean_face": "I to 1 Ti", "bonds_to_the_slab_Å": "none, and the nearest contact is 4.46 Å", "own_bonds_Å": {"I1–Si2": 2.46, "Si2–H3": 1.49, "Si2–H4": 1.49, "Si2–I5": 2.45}, "bader_charge_e": 0.03, "bader_charges_e": {"I1": -0.51, "Si2": 2.28, "H3": -0.62, "H4": -0.62, "I5": -0.5}, "work_function_eV": {"the_layer_alone": 5.26, "with_it": 5.27}, "wavenumbers_cm-1": "10 16 17 23 27 67 81 310 375 473 632 753 893 2175 2199", "to_the_nearest_spectators_Å": ["H3–Br(l) 2.91", "H3–Br(l) 3.27", "I1–Br(l) 4.03"], "structure_Å": "I1 0.00 0.00 4.62; Si2 -1.14 2.16 4.31; H3 -1.12 2.48 2.86; H4 -0.41 3.18 5.11; I5 -3.46 2.09 5.08; Br(l) -1.81 1.96 0.08; Br(l) -0.17 4.83 0.80; Br(l) -0.33 -1.72 0.99"}, "notes": ["SiH2I2* is bound differently on the clean face (I to 1 Ti), so the two faces' values are of unlike states."], "doubts": ["Some of these results are doubtful; see the notes after them."], "notes_on_the_results": {"doubts": ["SiH2I2*, with the layer, moves an atom of the slab by about 1.81 Å, so it doesn't simply lie on the face as that was cut.", "SiH2I2* on the clean face has a pose 0.46 eV lower in rev-vdW-DF2 that counts as broken, though its Si–H distance is only 2.06 Å, so its energy depends on where a bond is taken to end.", "In rev-vdW-DF2 2 of 5 starts of SiH2I2* on the clean face didn't stay as they were. The lowest of those became SiHI2* + H*, 0.46 eV below the given state, which may be short-lived.", "On PET-MAD 17 of 112 starts of SiH2I2* on the clean face broke up, so it may split as it lands. Its state is only the lowest that stayed whole.", "The layer itself may not last. In rev-vdW-DF2 a structure of it in which one of the slab's atoms left its site lay 0.65 eV lower, and was set aside."]}, "run_times": ["a search for a fragment's layers with the learned potential PET-MAD (96 atoms): 2,700 s on 16 vCPUs (AMD EPYC).", "anneals by molecular dynamics, and relaxations with a learned potential, and not DFT (84 atoms): 110 s on one shared H100.", "relaxations with a learned potential, and not DFT, 2 runs (84 to 89 atoms): 2 to 3 s each on one shared H100.", "rev-vdW-DF2 relaxation of a slab in our DFT code, 9 runs (84 to 89 atoms): 57 to 179 s each on 16 vCPUs (AMD EPYC, Intel Xeon).", "rev-vdW-DF2 single point on a slab in our DFT code, with a search for lower electronic states, 6 runs (84 to 89 atoms): 24 to 485 s each on 16 vCPUs (AMD EPYC, Intel Xeon).", "a search for a fragment's poses with the learned potential PET-MAD (77 atoms): 744 s on 16 vCPUs (AMD EPYC).", "a search for a fragment's poses among spectators with the learned potential PET-MAD (89 atoms): 993 s on 16 vCPUs (Intel Xeon).", "r²SCAN+rVV10 single point on a slab in our DFT code, with a search for lower electronic states, 3 runs (84 to 89 atoms): 196 to 465 s each on 16 vCPUs (AMD EPYC, Intel Xeon).", "optB88-vdW single point on a slab in our DFT code, with a search for lower electronic states, 3 runs (84 to 89 atoms): 49 to 57 s each on 16 vCPUs (AMD EPYC, Intel Xeon).", "RPBE single point on a slab in our DFT code, with a search for lower electronic states, 3 runs (84 to 89 atoms): 29 to 115 s each on 16 vCPUs (AMD EPYC, Intel Xeon).", "rev-vdW-DF2 force constants of an adsorbate by finite differences in our DFT code (89 atoms): 1,024 s on 16 vCPUs (Intel Xeon)."]}